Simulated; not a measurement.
{"formula": "Sr2Sb2O2S3", "space_group": "C2/m", "property": "Seebeck coefficient against doping and temperature", "of": {"carriers": "holes"}, "method": {"name": "Boltzmann equation at a constant relaxation time, on HSE06's bands with spin–orbit coupling, as our own script fitted them to its levels and r²SCAN's", "program": "The DFT code and BoltzTraP2 26.3.1", "known_error": "In our only tests with gaps over 1 eV in r²SCAN, on three oxides and TiCoSb, whose gaps reach 2.2 eV, it fell short of all 14 measured coefficients, typically by a third."}, "notes": ["BoltzTraP2 interpolated the bands from 496 k-points that symmetry leaves distinct, and misses further points near the edges by about 1 meV.", "Each mass is that of one parabolic band with as many holes and the same conductivity or Seebeck coefficient.", "The values without an axis are for grains of all orientations side by side. In so low a symmetry the axes are the conductivity's principal ones, which are found anew at each doping and temperature.", "While one sign of carrier conducts, the coefficient depends on how the relaxation time changes with energy, and not on its length. The second set of values has scattering in proportion to the density of states, which in doped crystals missed measurements by more, nearly always falling short, and sometimes had the wrong sign.", "Doping only moves the Fermi level in the static crystal's bands, which is crude at 10²¹ per cm³. Phonon drag and polarons are left out, and whether the crystal can be so doped or so heated isn't calculated.", "The remaining notes are on the crystal's structure and ground state.", "The gap in r²SCAN is typically 20 to 30% too narrow, by our tests."], "caution": "Some of these results are doubtful; see the notes after them.", "values": {"net_doping_per_cm3": [1e+18, 1e+19, 1e+20, 1e+21], "seebeck_coefficient_microvolt_per_K": {"300 K": [461, 266, 101, 41], "600 K": [559, 363, 182, 75], "900 K": [628, 430, 243, 100]}, "seebeck_coefficient_with_scattering_by_density_of_states_microvolt_per_K": {"300 K": [413, 222, 67, 11], "600 K": [499, 302, 120, 27], "900 K": [551, 353, 165, 45]}, "seebeck_coefficient_by_axis_microvolt_per_K": {"best conducting": {"300 K": [455, 260, 95, 41], "600 K": [550, 354, 174, 74], "900 K": [619, 422, 236, 99]}, "second": {"300 K": [479, 284, 114, 42], "600 K": [580, 383, 199, 76], "900 K": [645, 448, 258, 102]}, "third": {"300 K": [454, 259, 94, 33], "600 K": [548, 352, 172, 68], "900 K": [615, 418, 232, 94]}}, "conductivity_over_relaxation_time_1e18_per_ohm_m_s": {"300 K": [0.054, 0.54, 5.3, 48], "600 K": [0.053, 0.53, 5.2, 47], "900 K": [0.051, 0.51, 5.0, 45]}, "conductivity_over_relaxation_time_by_axis_1e18_per_ohm_m_s": {"best conducting": {"300 K": [0.11, 1.1, 10, 81], "600 K": [0.1, 0.99, 9.5, 79], "900 K": [0.093, 0.92, 8.9, 76]}, "second": {"300 K": [0.042, 0.43, 4.9, 57], "600 K": [0.048, 0.48, 5.1, 55], "900 K": [0.051, 0.51, 5.2, 52]}, "third": {"300 K": [0.011, 0.11, 0.99, 7.6], "600 K": [0.0099, 0.098, 0.93, 7.3], "900 K": [0.009, 0.09, 0.87, 7.0]}}, "undoped_seebeck_coefficient_microvolt_per_K": {"900 K": -40}, "undoped_seebeck_coefficient_with_scattering_by_density_of_states_microvolt_per_K": {"900 K": 138}, "undoped_seebeck_coefficient_by_axis_microvolt_per_K": {"best conducting": {"900 K": -499}, "second": {"900 K": 606}, "third": {"900 K": 561}}, "undoped_conductivity_over_relaxation_time_1e18_per_ohm_m_s": {"900 K": 0.00042}, "undoped_conductivity_over_relaxation_time_by_axis_1e18_per_ohm_m_s": {"best conducting": {"900 K": 0.00073}, "second": {"900 K": 0.00047}, "third": {"900 K": 4.8e-05}}, "undoped_carriers_of_each_sign_per_cm3": {"900 K": 4000000000000000.0}, "fermi_level_below_the_valence_band_top_eV": {"300 K": [-0.07, -0.01, 0.09, 0.36], "600 K": [-0.2, -0.08, 0.07, 0.35], "900 K": [-0.36, -0.18, 0.02, 0.33]}, "conductivity_mass_in_electron_masses": {"300 K": [0.52, 0.52, 0.53, 0.58], "600 K": [0.54, 0.54, 0.54, 0.6], "900 K": [0.55, 0.55, 0.56, 0.63]}, "seebeck_mass_in_electron_masses": {"300 K": [0.78, 0.78, 0.78, 1.4], "600 K": [0.83, 0.84, 0.88, 1.3], "900 K": [0.94, 0.95, 0.99, 1.2]}, "highest_power_factor_over_relaxation_time_1e10_W_per_m_K2_s": {"300 K": 8.3, "600 K": 27, "900 K": 47}, "doping_at_that_power_factor_per_cm3": {"300 K": 8e+20, "600 K": 8e+20, "900 K": 7e+20}, "seebeck_coefficient_at_that_power_factor_microvolt_per_K": {"300 K": 45, "600 K": 86, "900 K": 122}, "with_a_coefficient_of_at_least_100_microvolt_per_K": {"highest_power_factor_over_relaxation_time_1e10_W_per_m_K2_s": {"300 K": 5.5, "600 K": 26}, "doping_at_that_power_factor_per_cm3": {"300 K": 6e+19, "600 K": 5e+20}, "seebeck_coefficient_at_that_power_factor_microvolt_per_K": {"300 K": 128, "600 K": 100}}, "gap_of_these_bands_eV": 1.59}, "structure": {"cell": {"a": 13.006, "b": 3.904, "c": 9.479, "beta": 124.6}, "sites": [["Sr", "4i", 0.0933, 0, 0.3881], ["Sb", "4i", 0.3079, 0, 0.8576], ["O", "4i", 0.3151, 0, 0.6581], ["S", "2a", 0, 0, 0], ["S", "4i", 0.3661, 0, 0.2988]], "relaxed_in": "r²SCAN", "starting_structure": "a calculated one, made by putting other elements into a structure from the Materials Project or the Crystallography Open Database and relaxing it with the learned potential PET-OMat"}, "ground_state": {"method": "r²SCAN", "program": "dft", "energy_above_hull_meV_per_atom": 5, "magnetic_order": "none"}, "notes_on_the_results": {"notes": ["The bands are r²SCAN's, corrected by a fit to HSE06's own levels at 55 k-points. Near the edges the fit misses a point that is left out of it by about 1 meV, on average.", "The bands have a gap of 1.59 eV, against a gap of 1.29 eV in r²SCAN with spin–orbit coupling.", "Within 0.3 eV of their top, the valence bands have maxima at the zone-boundary point k = (1, 0, 0) (one valley) and at a point near k = (0, 0.24, 0.5) (2 valleys, 0.22 eV lower). Here k is in the reciprocal axes of the conventional cell. Valleys with a barrier of under 15 meV between them count as one.", "The undoped values hang on the gap, and the coefficient above all on the assumption that electrons and holes have the same relaxation time. At 900 K the two sets disagree even in its sign, so the bands alone don't settle it. At 900 K they hold only for a perfect crystal, since a real one's defects can outnumber so few carriers. At 300 and 600 K the gap is too wide for the sums to give them.", "The highest power factor is sought among the dopings of 10¹⁷ to 10²¹ per cm³ that give the coefficient the carriers' own sign, and leave the Fermi level within 0.5 eV of the gap. At 300 and 600 K its coefficient is under 100 μV/K in size, so the carriers' own conduction of heat would leave a poor thermoelectric."]}, "run_times": {"this_property": ["r²SCAN+SOC single point with band energies, 7 runs (9 atoms, 48 k-points): from 11 s (bands at 12 k-points) to 39 s (bands at 132 k-points) on 16 vCPUs (AMD EPYC), summing to 2.6 min.", "Gaussian-process model of a hybrid's correction to the bands, 3 runs: 1 to 2 s each on 4 vCPUs (AMD EPYC), summing to 4 s.", "HSE06+SOC single point with band energies, 2 runs (9 atoms, 24 k-points, light settings): 83 s (bands at 19 k-points) and 91 s (bands at 24 k-points) on 16 vCPUs (AMD EPYC).", "BoltzTraP2, band interpolation and Boltzmann transport (9 atoms, 5 bands, 496 irreducible k-points): 6 s on 4 vCPUs (AMD EPYC).", "BoltzTraP2, band interpolation and search for valleys (9 atoms, 5 bands, 496 irreducible k-points): 4 s on 4 vCPUs (AMD EPYC).", "Together these used 88 vCPU-minutes."]}}